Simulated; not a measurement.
{"material": "YMgZn", "space_group": "P-62m (189)", "method": "Plane-wave PAW DFT in our DFT code, on a perfect, fully ordered crystal, which may really be disordered, or stable only at another pressure or temperature. The main method, r²SCAN, relaxed it at 0 K within its space group, and searched its primitive cell for a lower electronic or magnetic state. Its Fermi surface is in r²SCAN, PBEsol, LAK (the meta-GGA of Lebeda, Aschebrock and Kümmel), HSE06 and r²SCAN with spin–orbit coupling, all from that structure and any moments, with no further search. Spin–orbit coupling is left out unless it's named. The interpolated bands were cut into sheets at a row of energies, for a thermal mean at 295 K, and Chambers's formula was summed over the electrons' semiclassical orbits on them, without magnetic breakdown. Except in any section on phonons, the scattering isn't calculated. Every state is assumed to have either the same mean free path λ or the same relaxation time, whose size then cancels from the weak-field Hall coefficient. In LAK and r²SCAN with spin–orbit coupling the sheets are the program's coarser ones, since the run with the usual ones failed. The Hall tensors for assumed scattering in LAK and r²SCAN with spin–orbit coupling, at 295 K, and any bands' parts of them, come instead from further runs, in which our own code summed the weak-field limit of Chambers's formula over the sheets' triangles, with no orbits. Those sheets were cut at the usual accuracy, though in LAK and r²SCAN with spin–orbit coupling without the program's optional refinement.", "definitions": "The Hall tensor R is that of E = (R B) × J, and is negative for electrons. Its mean is a third of its trace. The Hall density is 1/|eR|, from that mean, and counts the carriers only for a single round pocket. ρλ is the resistivity times an equal path, and its mean is that of the mean conductivity. The Hall mobility is the size of the mean R over the mean resistivity, so in an anisotropic metal it mixes directions. It's left out where the anisotropy is extreme, or puts it above the mobility for every choice of axes. The ballistic conductance is per area of the named plane. x lies along a, y in the plane of a and b, and z at right angles to both.", "tests": "Our tests, as shares of a Hall tensor's largest component (or of 0.5e-10 m³/C, if that is more), for assumed scattering: in the main method, finer meshes and sheets moved about 4,000 metals' tensors at 0 K by a median 0.3%, about one in 100 by over 10%, and the worst by 56%. Our own sum over the triangles stands in for the orbits where the usual sheets failed, where ρλ differs over tenfold between directions, or where the tensors at 0 and 295 K lie very far apart. In PBEsol, VASP with BoltzTraP2 repeated 131 cells of up to 8 atoms within a median 2.5% for equal paths and 5% for equal times, though a tenth were over about 20% off, and the worst 73%. The finer settings moved the mean transverse magnetoresistance at 100 T nm by a median 0.3% of itself and up to 20%, where it's over 0.001%. HSE06's k-mesh is twice as coarse as the others', and neither it nor the phonons' meshes were tested.", "lab_check": "Our Hall coefficients missed their lab check, which was fixed beforehand for equal paths. In 15 nonmagnetic compounds at room temperature, two of them silicides and none an aluminide, the main method's differed from the measured ones by a median 59%, with one sign wrong, and 5 of 14 elements' signs were wrong too. For equal times the compounds' differed by 57%, with no sign wrong. With the phonons' own scattering they differed by 39%, with no sign wrong, in the 14 that gave a value. Most of the measurements are of films or were read off figures, and three doubtful ones were left out. Other studies of three of our worst misses, which we looked for only afterwards, differ from those used by up to tenfold and lie nearer to ours, so these figures may overstate our errors up to twofold.", "series": ["Crystals in P-62m with 3 Mg, 3 Y and 1+2 X in the primitive cell: Hall coefficients"], "doubts": ["Some of these results are doubtful; see the notes after them."], "with_the_phonons'_scattering": "Its phonons weren't calculated, so its stability is unchecked too.", "Hall_coefficient_at_295_K_for_assumed_scattering_1e-10_m3_C": {"r²SCAN": {"equal_mean_free_paths": {"field along a": 0.766, "field along c": 11.3, "mean": 4.29}, "equal_relaxation_times": {"field along a": 1.87, "field along c": 16.6, "mean": 6.79}}, "PBEsol": {"equal_mean_free_paths": {"field along a": -0.022, "field along c": 17.5, "mean": 5.81}, "equal_relaxation_times": {"field along a": 1.61, "field along c": 20.7, "mean": 7.98}}, "LAK": {"equal_mean_free_paths": {"field along a": 0.993, "field along c": 8.17, "mean": 3.39}, "equal_relaxation_times": {"field along a": 1.59, "field along c": 13.4, "mean": 5.53}}, "HSE06": {"equal_mean_free_paths": {"field along a": 0.932, "field along c": 9.19, "mean": 3.69}, "equal_relaxation_times": {"field along a": 1.71, "field along c": 13.8, "mean": 5.72}}, "r²SCAN with spin–orbit coupling": {"equal_mean_free_paths": {"field along a": 0.762, "field along c": 11.6, "mean": 4.38}, "equal_relaxation_times": {"field along a": 1.82, "field along c": 16.7, "mean": 6.8}}}, "its_mean_for_equal_paths": {"sign": "All 5 methods with a value have it positive, though they share that assumption.", "range_across_methods_1e-10_m3_C": 2.42, "as_percent_of_their_mean_size": 56.0}, "from_that_mean": {"r²SCAN": {"sign": "as of holes", "Hall_density_1e22_per_cm3": 1.46, "Hall_density_per_atom": 0.329, "Hall_mobility_for_each_nm_of_path_cm2_V_s": 2.59}, "PBEsol": {"sign": "as of holes", "Hall_density_1e22_per_cm3": 1.07, "Hall_density_per_atom": 0.243, "Hall_mobility_for_each_nm_of_path_cm2_V_s": 3.39}, "LAK": {"sign": "as of holes", "Hall_density_1e22_per_cm3": 1.84, "Hall_density_per_atom": 0.417, "Hall_mobility_for_each_nm_of_path_cm2_V_s": 2.08}, "HSE06": {"sign": "as of holes", "Hall_density_1e22_per_cm3": 1.69, "Hall_density_per_atom": 0.383, "Hall_mobility_for_each_nm_of_path_cm2_V_s": 2.24}, "r²SCAN with spin–orbit coupling": {"sign": "as of holes", "Hall_density_1e22_per_cm3": 1.42, "Hall_density_per_atom": 0.322, "Hall_mobility_for_each_nm_of_path_cm2_V_s": 2.64}}, "by_band_in_r²SCAN_for_equal_paths": {"about": "The bands near the Fermi level, upwards in energy, but for those with next to no part. Two that a screw axis sticks together on a face of the zone count as one.", "bands": [{"percent_of_the_conductivity": 0.3, "part_of_the_mean_Hall_coefficient_1e-10_m3_C": 0.556}, {"percent_of_the_conductivity": 4.6, "part_of_the_mean_Hall_coefficient_1e-10_m3_C": 1.55}, {"percent_of_the_conductivity": 23.9, "part_of_the_mean_Hall_coefficient_1e-10_m3_C": -0.403}, {"percent_of_the_conductivity": 20.4, "part_of_the_mean_Hall_coefficient_1e-10_m3_C": 0.799}, {"percent_of_the_conductivity": 20.8, "part_of_the_mean_Hall_coefficient_1e-10_m3_C": -0.06}, {"percent_of_the_conductivity": 30.0, "part_of_the_mean_Hall_coefficient_1e-10_m3_C": 1.84}]}, "magnetoresistance": {"about": "The rise of the resistivity in a field, in % and to no finer than 0.001, for equal paths. It depends only on the field times the path. A mean is over fields and currents along x, y and z. These values have no lab check.", "transverse_mean": {"r²SCAN": {"100 T nm": 2.8, "1000 T nm": 60.0}, "PBEsol": {"100 T nm": 2.7, "1000 T nm": 57.0}, "LAK": {"100 T nm": 2.8, "1000 T nm": 60.0}, "HSE06": {"100 T nm": 2.8, "1000 T nm": 61.0}, "r²SCAN with spin–orbit coupling": {"100 T nm": 2.7, "1000 T nm": 59.0}}, "longitudinal_mean": {"r²SCAN": {"100 T nm": 1.4, "1000 T nm": 27.0}, "PBEsol": {"100 T nm": 1.4, "1000 T nm": 27.0}, "LAK": {"100 T nm": 1.4, "1000 T nm": 27.0}, "HSE06": {"100 T nm": 1.4, "1000 T nm": 27.0}, "r²SCAN with spin–orbit coupling": {"100 T nm": 1.3, "1000 T nm": 26.0}}, "in_r²SCAN_at_100_T_nm": {"field along x": {"current along x": 2.1, "current along y": 5.1, "current along z": 0.64}, "field along y": {"current along x": 5.1, "current along y": 2.0, "current along z": 0.63}, "field along z": {"current along x": 2.7, "current along y": 2.7, "current along z": 0.13}}}, "Fermi_surface": {"r²SCAN": {"rho_lambda_1e-16_ohm_m2": {"along a": 27.3, "along c": 9.3, "mean": 16.6}, "mean_speed_1e5_m_s": 4.11, "ballistic_conductance_1e15_S_m2": {"(0001)": 0.623, "(10-10)": 0.316, "(11-20)": 0.318, "(10-11)": 0.58}}, "PBEsol": {"rho_lambda_1e-16_ohm_m2": {"along a": 30.4, "along c": 9.15, "mean": 17.1}, "mean_speed_1e5_m_s": 3.53, "ballistic_conductance_1e15_S_m2": {"(0001)": 0.628, "(10-10)": 0.295, "(11-20)": 0.297, "(10-11)": 0.576}}, "LAK": {"rho_lambda_1e-16_ohm_m2": {"along a": 25.5, "along c": 9.42, "mean": 16.2}, "mean_speed_1e5_m_s": 4.31, "ballistic_conductance_1e15_S_m2": {"(0001)": 0.619, "(10-10)": 0.331, "(11-20)": 0.333, "(10-11)": 0.582}}, "HSE06": {"rho_lambda_1e-16_ohm_m2": {"along a": 26.5, "along c": 9.39, "mean": 16.5}, "mean_speed_1e5_m_s": 4.8, "ballistic_conductance_1e15_S_m2": {"(0001)": 0.62, "(10-10)": 0.323, "(11-20)": 0.324, "(10-11)": 0.579}}, "r²SCAN with spin–orbit coupling": {"rho_lambda_1e-16_ohm_m2": {"along a": 27.4, "along c": 9.28, "mean": 16.6}, "mean_speed_1e5_m_s": 4.1, "ballistic_conductance_1e15_S_m2": {"(0001)": 0.624, "(10-10)": 0.314, "(11-20)": 0.316, "(10-11)": 0.58}}}, "at_0_K": {"Hall_coefficient_1e-10_m3_C": {"r²SCAN": {"equal_mean_free_paths": {"field along a": 1.05, "field along c": 7.65, "mean": 3.25}, "equal_relaxation_times": {"field along a": 1.93, "field along c": 15.3, "mean": 6.39}}}, "largest_change_of_a_component_with_finer_meshes_and_sheets_in_r²SCAN": {"equal_mean_free_paths": {"1e-10_m3_C": 0.11, "percent_of_the_largest_component": 1.5}, "equal_relaxation_times": {"1e-10_m3_C": 0.19, "percent_of_the_largest_component": 1.3}}}, "copper_calculated_likewise": {"Hall_coefficient_at_295_K_1e-10_m3_C": {"with_the_phonons'_scattering": {"r²SCAN": -0.399, "PBEsol": -0.389, "RPBE": -0.477}, "equal_mean_free_paths": {"r²SCAN": -0.357, "PBEsol": -0.358, "LAK": -0.35, "HSE06": -0.375}, "equal_relaxation_times": {"r²SCAN": -0.452, "PBEsol": -0.453, "LAK": -0.444, "HSE06": -0.472}}, "transverse_magnetoresistance_at_100_T_nm_percent": {"r²SCAN": 0.027, "PBEsol": 0.027, "LAK": 0.027, "HSE06": 0.028}}, "structure_in_r²SCAN": {"conventional_cell": {"lengths_A": [7.5561, 7.5561, 4.1194], "angles_deg": [90.0, 90.0, 120.0]}, "primitive_vectors_A": [[7.5561, 0.0, 0.0], [-3.7781, 6.5438, 0.0], [0.0, 0.0, 4.1194]], "fractional_sites": [["Y", 0.4132, 0.0, 0.0], ["Y", 0.0, 0.4132, 0.0], ["Y", 0.5868, 0.5868, 0.0], ["Mg", 0.7545, 0.0, 0.5], ["Mg", 0.0, 0.7545, 0.5], ["Mg", 0.2455, 0.2455, 0.5], ["Zn", 0.0, 0.0, 0.0], ["Zn", 0.3333, 0.6667, 0.5], ["Zn", 0.6667, 0.3333, 0.5]]}, "notes_on_the_results": {"doubts": ["In HSE06 the program warned of a possible lower state, with a gap or unpaired spins, though true metals can get that warning too. None was searched for.", "In r²SCAN its ρλ differs 2.9-fold between directions, so a polycrystal's Hall coefficient can lie far from this mean."]}, "run_times": ["r²SCAN relaxation of the crystal, with a search for lower electronic states, in our DFT code (9 atoms): 64 s on 32 vCPUs (AMD EPYC).", "r²SCAN Fermi sheets at 295 K, with their orbits in a magnetic field, in our DFT code (9 atoms): 707 s on 16 vCPUs (Intel Xeon).", "r²SCAN Fermi sheets at 0 K, with their orbits in a magnetic field, in our DFT code, 2 runs (9 atoms): 32 to 33 s each on 16 vCPUs (AMD EPYC, Intel Xeon).", "PBEsol Fermi sheets at 295 K, with their orbits in a magnetic field, in our DFT code (9 atoms): 345 s on 16 vCPUs (Intel Xeon).", "LAK Fermi sheets at 295 K, with their orbits in a magnetic field, in our DFT code, in which at least one calculation stopped for want of memory: 89 s on 16 vCPUs (Intel Xeon).", "LAK Fermi sheets at 295 K, with their orbits in a magnetic field, in our DFT code (9 atoms): 36 s on 16 vCPUs (Intel Xeon).", "HSE06 Fermi sheets at 295 K, with their orbits in a magnetic field, in our DFT code (9 atoms): 219 s on 16 vCPUs (AMD EPYC).", "r²SCAN with spin–orbit coupling Fermi sheets at 295 K, with their orbits in a magnetic field, in our DFT code, in which at least one calculation stopped for want of memory: 135 s on 16 vCPUs (AMD EPYC).", "r²SCAN with spin–orbit coupling Fermi sheets at 295 K, with their orbits in a magnetic field, in our DFT code (9 atoms): 59 s on 16 vCPUs (AMD EPYC).", "LAK Fermi sheets at 295 K, for the sum over their triangles, in our DFT code (9 atoms): 27 s on 16 vCPUs (AMD EPYC).", "r²SCAN with spin–orbit coupling Fermi sheets at 295 K, for the sum over their triangles, in our DFT code (9 atoms): 185 s on 16 vCPUs (Intel Xeon)."]}